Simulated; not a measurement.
{"formula": "YAgSn", "space_group": "P6_3mc", "property": "vacancy", "of": {"defect": "Sn vacancy", "ends_as": "Ag on Sn's site beside a vacancy of Ag", "charge": 0}, "method": {"name": "r²SCAN supercell, relaxed in a fixed cell", "program": "dft", "known_error": "In 25 pure metals the vacancy's energy was 0.3 eV from the measured one on average and up to 1.1 eV off; no alloy or metallic compound was checked, and of magnetic compounds only two oxides, whose O vacancies were 0.3 and 0.9 eV too high."}, "notes": ["It is in a supercell of 48 atoms that repeats every 9.4 Å.", "In the compound the chemical potential of Sn is at most its element's, and wherever it is lower, the vacancy costs less by as much.", "The values leave out spin–orbit coupling."], "caution": "The crystal's structure or ground state is in some doubt; see the notes after the results.", "structure": {"cell": {"a": 4.705, "c": 7.447}, "sites": [["Y", "2a", 0, 0, 0], ["Ag", "2b", "1/3", "2/3", 0.1854], ["Sn", "2b", "1/3", "2/3", 0.7806]], "relaxed_in": "r²SCAN", "starting_structure": "a calculated one from the Materials Project"}, "values": {"formation_energy_with_its_atom_put_in_its_element_eV": 2.46, "the_same_with_no_atom_moved_eV": 3.37, "element_as": "grey Sn (space group Fd-3m)", "change_of_net_moment_muB": 0.0}, "ground_state": {"method": "r²SCAN", "program": "dft", "energy_above_hull_meV_per_atom": 0, "magnetic_order": "none"}, "notes_on_the_results": {"notes": ["Relaxing moves the nearest atoms: 4 Ag by 0.02 to 2.76 Å inwards; 3 Y by 0.15 Å inwards. That counts only the distance from the site, and the whole move is up to 3.27 Å. One Ag atom moves into the empty site and leaves its own, so the defect is an antisite beside a vacancy of Ag. The distances that shorten by 0.4 Å or more, to under 3.6 Å, are 3 Ag–Ag from 4.61 to 2.74 Å and 3 Ag–Y from 5.78 to 3.26 Å.", "The final run's finer k-points lowered the vacancy's energy by 0.10 eV, which is included. A learned potential (PET-OMat) gave DFT its first guess, and found no other low minimum by pushing the atoms around this vacancy. The potential also relaxed nearby atoms of other elements into the empty site. Only its lowest result was a further starting structure for DFT, with one Ag moved in from 3.0 Å away. That led to the lowest form. A form with the site still empty could persist behind a barrier, which wasn't calculated. Such a search can miss a still lower form. Also relaxed: the same site from its first guess, 0.80 eV higher (its largest move is Ag's 0.24 Å).", "The remaining notes are on the crystal's structure and ground state.", "Learned potentials relaxed some other structures of this formula and put them higher, and DFT didn't calculate them, so one may still be lower."]}, "run_times": {"this_property": ["The learned potential PET-OMat, relaxations of a supercell with a vacancy (47 atoms, 1 defect position): 28 s on 16 vCPUs (AMD EPYC).", "r²SCAN relaxation in a fixed cell, 2 runs (47 atoms, 18 k-points, 5 steps): 40 s and 2.0 min (spin-polarised) on 16 vCPUs (AMD EPYC).", "r²SCAN single point, 4 runs (47 atoms, spin-polarised): from 82 s (18 k-points) to 2.7 min (144 k-points) on 16 vCPUs (AMD EPYC), summing to 7.0 min.", "r²SCAN single point, 2 runs (6 atoms): 4 s (144 k-points) and 9 s (1,152 k-points) on 4 vCPUs (AMD EPYC).", "r²SCAN relaxation in a fixed cell, 2 runs (18 k-points, 4 steps): 2.9 min (48 atoms) and 5.5 min (47 atoms) on 4 vCPUs (Intel Xeon).", "r²SCAN single point, 4 runs (47 atoms): from 3.9 min (18 k-points) to 14 min (18 k-points, spin-polarised) on 4 vCPUs (Intel Xeon), summing to 34 min.", "Together these used 5.6 vCPU-hours.", "Its runs, timed or not, include those on the perfect crystal, but not any shared ones behind its element's energy.", "Besides those, the learned potential PET-OMat, relaxations with an atom of another element moved into the empty site: 5 min on 16 vCPUs (AMD EPYC), for 64 vacancies at once."]}}